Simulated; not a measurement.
{"formula": "RbBr", "space_group": "Fm-3m", "property": "sound speeds, the Debye temperature, and rough estimates of the thermal conductivity", "method": {"name": "Christoffel's equation for sound, starting from the crystal as relaxed in rev-vdW-DF2", "program": "VASP 6.6.1", "run_in": "rev-vdW-DF2", "by_quantity": ["Debye temperature, longitudinal speed of sound, transverse speed of sound: rev-vdW-DF2, from the elastic constants"], "in_general": "The elastic constants, from strained cells in the ground state's own method, give the speeds and the Debye temperature. Cahill's model gives the conductivity of a glass, and Slack's formula a rough one for the crystal, with no scattering calculated and the anharmonicity guessed from Poisson's ratio. In our test on 51 measured crystals, with r²SCAN's elastic constants, Slack's was typically off by a factor of 2.6, either way. The ground state's own program gives the stresses. Our own scripts fit the elastic constants to them, and apply the published formulas."}, "values": {"longitudinal_sound_speed_of_a_polycrystal_in_km/s": 2.67, "shear_sound_speed_of_a_polycrystal_in_km/s": 1.46, "Debye_mean_of_the_sound_speeds_in_km/s": 1.52, "highest_sound_speed_in_any_direction_in_km/s": 3.32, "lowest_sound_speed_in_any_direction_in_km/s": 1.04, "acoustic_impedance_of_a_polycrystal_in_MRayl": 9.0, "Debye_temperature_from_the_elastic_constants_in_K": 132, "least_lattice_thermal_conductivity_at_300_K_by_Cahill's_model_in_W/(m_K)": 0.26, "lattice_thermal_conductivity_at_300_K_by_Slack's_formula_in_W/(m_K)": 1.5}, "structure": {"cell": {"a": 6.872}, "sites": [["Rb", "4a", 0, 0, 0], ["Br", "4b", 0.5, 0.5, 0.5]], "relaxed_in": "rev-vdW-DF2", "starting_structure": "a measured one from the Crystallography Open Database"}, "notes_on_the_results": {"notes": ["Sound, from the elastic constants by VASP's rev-vdW-DF2: in a polycrystal 2.67 km/s lengthwise and 1.46 in shear, from a bulk modulus of 14.5 GPa, a shear modulus of 7.2 GPa and a density of 3.38 g/cm³. Its acoustic impedance is 9.0 MRayl.", "The three waves' speeds in km/s are 3.32, 1.04 and 1.04 along a. Over all directions they range from 1.04 to 3.32.", "Debye temperature: 132 K, from a mean speed of 1.52 km/s, which is over the single crystal's directions and weights the slowest waves most.", "Cahill's model gives 0.26 W/(m K) at 300 K for the conductivity that its lattice would have as a glass, which is roughly the least that it could have.", "Slack's formula gives 1.5 W/(m K) at 300 K, for 2 atoms in the primitive cell and a Grüneisen parameter of 1.69, which is only guessed from Poisson's ratio, 0.29. No scattering of phonons was calculated."]}, "run_times": {"this_calculation": ["The learned potential PET-OMat, finite-difference Hessian to precondition DFT's relaxation, 2 runs (2 atoms): 1 s each on 4 vCPUs.", "VASP, rev-vdW-DF2 relaxation in a fixed cell for the elastic constants, 2 runs (2 atoms, 6×6×6 k-mesh, 1 step): 24 to 25 s each on 16 vCPUs (AMD EPYC).", "Together these used 13 vCPU-minutes."]}}